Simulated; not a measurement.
{"material": "amorphous SiO₂/largely crystalline HfO₂ with an oxide layer of 75% V and 25% Nb", "family": "dipole layers between amorphous silica and largely crystalline hafnia", "design": {"dopant": "V", "codopant": "Nb", "share": 25}, "added_cations_1e14_per_cm2": {"Nb": 1.81, "V": 5.44}, "method": "Learned potentials made this structure. NEP89 quenched the two films, and PET-MAD relaxed them, and then, with every mass set to 25 u, melted the middle of the stack at 5000 K, held it at 3200 K for 4.5 ps, cooled it to 1400 K in 9 ps and then to 100 K, and relaxed it. r²SCAN at 500 eV (PAW, Γ point, dipole correction) then relaxed it for up to 12 steps, towards 0.12 eV/Å. Atoms tagged 0 stayed where the potentials put them, and those tagged 2 moved as one body. The undoped stacks' and crystalline oxides' values were calculated beforehand in the DFT code, with the same PAW files. A threshold shift is the vacuum step of a blank, which is the same stack with a layer of HfO₂, less this stack's.", "check_against_measurements": "This method missed its check: for six elements, differences between mean shifts were 0.32 V off, where 0.25 was allowed and predicting no change gives 0.44. That supports a large change's direction, and not its size. The other quantities are unchecked. No measured shift was compared for Nb. No measured shift was compared for V.", "limits": "There is no silicon channel, gate metal or fixed charge, and the layer was put at the interface by hand. The potentials have no explicit long-range electrostatics. PET-MAD's energies favour large dipoles more than r²SCAN's do, so it probably exaggerates differences between layers. The slab's free faces can set its gap. The melt's height is fixed by an assumed volume for each oxide, which the added thickness mostly repeats.", "note": "This is one small glass. Its step scatters from glass to glass by 0.6 to 1.2 V, depending on the layer, so only the mean of many is a prediction. A state's shares are as the DFT code divides it among the atoms, and another division would give other shares.", "zero_of_the_shifts": "The blank only adds HfO₂ to HfO₂, which should shift nothing, yet its vacuum step lies 0.26 ± 0.05 V from that of the stack with no layer, for an unknown cause. So the zero of these shifts is unsure by about that much, and those from the blank were mostly more negative than the measured ones.", "threshold_shift_of_all_cells_V": {"mean": -0.271, "standard_error": 0.072, "cells": 125, "mean_from_the_stack_with_no_layer": -0.012}, "r2SCAN": {"vacuum_step_hafnia_less_silica_eV": -0.288, "slab_gap_eV": 0.874, "highest_filled_state_shares": {"Si": 0.0, "O": 0.94, "Hf": 0.06, "Nb": 0.0, "V": 0.0}, "lowest_empty_state_shares": {"Si": 0.02, "O": 0.28, "Hf": 0.0, "Nb": 0.0, "V": 0.7}, "threshold_shift_V": -0.333, "largest_force_left_eV_per_angstrom": 0.092, "dopants": {"Nb": {"effective_coordination_number": 4.62, "oxygen_bond_angstrom": 1.918, "share_of_its_oxygens_on_Si": 0.4, "share_of_its_oxygens_on_Hf": 0.3}, "V": {"effective_coordination_number": 3.84, "oxygen_bond_angstrom": 1.713, "share_of_its_oxygens_on_Si": 0.42, "share_of_its_oxygens_on_Hf": 0.33}}, "Si_O_Si_bridges": 41, "oxygens_on_one_Si": 14, "O_O_bonds": 0}, "structure_from_the_learned_potentials": {"cell_angstrom": [10.5, 10.5, 30.0], "elements": "Si O O Si Si O O O O Si O O O Si O Si O Si O O O O Si O Si Si Si Si O O Si O O O Si Si Si Si O O O O Si O O O Si O O O O O O O O Si O O O O O O O O O Si O Si O Si O Si O O O Hf O O Hf O Hf Hf Hf O O Hf Hf O Hf O O O Hf O Hf O O O O O Hf Hf O O Hf O Hf O O O O O O Hf Hf O O Hf O O O O O Hf O Hf O O O Hf O Hf O O O Hf Hf O O Hf O O O O Nb O O V V O V O O O O O Nb O O O O O V O V O V O O O O O", "tags": "0111101011101010110111000111001100110100100001010011111111011110001000012122112121212112222112111121222122111121111221221211222222122112121121211111111111111111111111111111", "positions_angstrom": [[6.169, 8.598, 8.453], [0.634, 10.057, 11.48], [9.806, 2.97, 9.995], [10.114, 9.675, 10.251], [0.701, 4.608, 16.431], [3.147, 6.063, 6.694], [2.289, 5.761, 12.489], [7.966, 6.501, 5.95], [7.324, 6.703, 10.304], [7.062, 9.463, 13.21], [10.444, 6.88, 13.361], [3.481, 0.656, 8.113], [0.825, 4.247, 14.851], [1.668, 5.991, 7.384], [6.482, 8.647, 11.938], [1.436, 3.488, 6.085], [2.988, 9.566, 12.868], [2.262, 10.028, 11.454], [7.749, 8.847, 8.644], [4.301, 4.688, 13.71], [5.052, 1.302, 10.109], [0.936, 7.318, 11.061], [9.06, 3.06, 6.43], [9.16, 4.525, 7.075], [2.323, 1.757, 8.301], [10.038, 3.425, 11.564], [3.833, 6.0, 12.901], [1.594, 7.939, 9.749], [2.502, 4.258, 5.072], [5.231, 5.897, 5.294], [8.44, 7.591, 9.456], [8.681, 3.008, 12.41], [0.892, 1.212, 8.823], [1.892, 6.64, 8.864], [6.004, 7.416, 10.994], [9.442, 7.647, 14.349], [6.396, 6.218, 6.438], [0.739, 6.183, 12.152], [6.425, 4.864, 7.375], [9.197, 1.808, 7.464], [8.551, 6.543, 15.137], [5.918, 7.503, 7.293], [6.14, 3.351, 6.798], [2.119, 2.193, 6.749], [5.834, 2.175, 7.867], [2.947, 2.832, 9.347], [3.899, 4.96, 5.721], [5.296, 8.111, 9.726], [10.445, 3.09, 5.49], [4.702, 3.563, 6.049], [5.392, 0.778, 20.647], [2.764, 1.015, 11.208], [10.29, 5.032, 11.532], [8.347, 8.655, 13.727], [4.137, 3.322, 11.575], [3.737, 2.137, 10.59], [0.252, 6.159, 16.625], [9.236, 0.436, 9.756], [7.493, 2.953, 5.915], [4.928, 6.456, 11.766], [9.156, 8.426, 10.662], [0.528, 8.966, 9.07], [3.032, 2.241, 13.686], [9.209, 6.753, 8.282], [0.376, 6.528, 6.463], [5.028, 0.92, 8.532], [7.466, 0.52, 13.145], [9.854, 1.72, 8.946], [5.696, 10.062, 8.032], [9.309, 6.097, 6.833], [1.32, 4.409, 7.444], [4.242, 3.154, 13.186], [7.338, 10.059, 23.111], [5.664, 9.409, 14.161], [2.084, 2.323, 24.876], [5.589, 3.694, 23.401], [5.859, 7.471, 19.058], [9.296, 8.479, 17.757], [3.84, 6.278, 24.504], [1.994, 4.425, 17.403], [2.088, 3.693, 23.403], [5.897, 9.562, 19.563], [9.088, 8.945, 23.404], [5.665, 3.237, 21.197], [5.591, 5.133, 24.927], [7.295, 1.988, 20.664], [0.479, 7.13, 20.897], [7.337, 7.533, 22.919], [0.34, 6.28, 24.504], [0.335, 7.532, 22.919], [9.088, 7.574, 24.877], [7.817, 8.811, 20.137], [1.961, 9.755, 19.611], [5.59, 10.383, 24.926], [2.098, 4.675, 19.56], [4.745, 1.521, 16.238], [7.321, 5.442, 19.304], [8.907, 3.479, 21.261], [2.085, 7.573, 24.879], [4.692, 4.137, 16.976], [2.087, 8.944, 23.405], [7.34, 6.279, 24.503], [3.833, 7.532, 22.92], [5.534, 9.767, 17.46], [0.338, 1.03, 24.501], [0.338, 10.057, 23.113], [0.458, 1.915, 20.759], [5.564, 8.62, 21.355], [2.28, 0.845, 20.875], [7.477, 4.549, 16.835], [0.334, 2.281, 22.917], [5.458, 6.048, 21.332], [2.161, 3.426, 21.289], [9.184, 4.681, 19.694], [7.094, 6.967, 20.797], [9.088, 10.383, 24.927], [3.832, 2.281, 22.918], [5.653, 5.696, 18.098], [0.34, 4.809, 23.114], [2.089, 10.382, 24.928], [9.081, 6.271, 21.063], [5.586, 2.324, 24.872], [2.138, 8.572, 21.298], [3.989, 7.242, 20.723], [2.091, 5.131, 24.928], [3.839, 1.03, 24.502], [9.085, 2.324, 24.873], [3.838, 4.808, 23.113], [5.586, 7.574, 24.875], [9.088, 3.695, 23.401], [3.82, 8.964, 19.454], [7.339, 1.031, 24.5], [3.838, 10.057, 23.114], [9.108, 0.911, 20.901], [3.148, 0.597, 17.995], [5.588, 8.945, 23.403], [3.942, 2.139, 20.879], [7.334, 2.284, 22.916], [3.85, 5.775, 19.066], [9.127, 10.134, 19.196], [9.089, 5.133, 24.927], [0.033, 8.853, 20.087], [7.339, 4.81, 23.111], [0.81, 2.886, 12.393], [3.436, 2.828, 17.159], [8.054, 2.959, 18.822], [9.171, 1.034, 17.398], [7.196, 5.483, 15.505], [1.311, 2.599, 14.166], [0.464, 0.63, 19.152], [0.15, 7.906, 16.98], [3.372, 2.988, 19.1], [1.459, 8.581, 17.762], [3.853, 7.238, 14.0], [10.427, 8.503, 15.334], [9.966, 3.637, 16.972], [7.46, 2.413, 13.741], [5.915, 6.432, 16.15], [7.872, 2.217, 15.53], [0.356, 3.406, 19.483], [7.074, 4.376, 14.182], [0.361, 5.872, 19.278], [4.219, 0.03, 16.829], [5.606, 2.346, 13.482], [3.998, 8.938, 14.113], [2.755, 8.933, 10.343], [8.633, 2.549, 17.185], [3.369, 9.455, 15.578], [0.317, 1.408, 14.459], [7.279, 0.557, 19.129], [2.131, 2.388, 15.965], [2.23, 6.094, 21.013]]}, "structure_after_r2SCAN": {"cell_angstrom": [10.5, 10.5, 30.0], "elements": "Si O O Si Si O O O O Si O O O Si O Si O Si O O O O Si O Si Si Si Si O O Si O O O Si Si Si Si O O O O Si O O O Si O O O O O O O O Si O O O O O O O O O Si O Si O Si O Si O O O Hf O O Hf O Hf Hf Hf O O Hf Hf O Hf O O O Hf O Hf O O O O O Hf Hf O O Hf O Hf O O O O O O Hf Hf O O Hf O O O O O Hf O Hf O O O Hf O Hf O O O Hf Hf O O Hf O O O O Nb O O V V O V O O O O O Nb O O O O O V O V O V O O O O O", "tags": "0111101011101010110111000111001100110100100001010011111111011110001000012122112121212112222112111121222122111121111221221211222222122112121121211111111111111111111111111111", "positions_angstrom": [[6.169, 8.598, 8.453], [0.639, 10.036, 11.5], [9.832, 2.895, 10.076], [10.126, 9.668, 10.26], [0.76, 4.222, 16.684], [3.147, 6.063, 6.694], [2.311, 5.722, 12.537], [7.966, 6.501, 5.95], [7.335, 6.676, 10.284], [7.102, 9.335, 13.304], [10.391, 6.742, 13.399], [3.481, 0.656, 8.113], [0.866, 3.873, 15.095], [1.668, 5.991, 7.384], [6.522, 8.528, 12.021], [1.436, 3.488, 6.085], [2.97, 9.554, 12.949], [2.269, 9.985, 11.513], [7.749, 8.847, 8.644], [4.37, 4.625, 13.709], [5.068, 1.281, 10.105], [0.892, 7.218, 11.085], [9.06, 3.06, 6.43], [9.16, 4.525, 7.075], [2.323, 1.757, 8.301], [10.107, 3.287, 11.673], [3.874, 5.923, 12.893], [1.584, 7.888, 9.814], [2.502, 4.258, 5.072], [5.231, 5.897, 5.294], [8.44, 7.591, 9.458], [8.75, 2.872, 12.526], [0.892, 1.212, 8.823], [1.892, 6.64, 8.864], [6.022, 7.368, 11.006], [9.45, 7.474, 14.477], [6.396, 6.218, 6.438], [0.743, 6.092, 12.202], [6.425, 4.864, 7.375], [9.197, 1.808, 7.464], [8.599, 6.396, 15.336], [5.918, 7.503, 7.293], [6.14, 3.351, 6.798], [2.119, 2.193, 6.749], [5.834, 2.175, 7.867], [2.958, 2.81, 9.368], [3.899, 4.96, 5.721], [5.331, 8.124, 9.756], [10.445, 3.09, 5.49], [4.702, 3.563, 6.049], [5.461, 0.185, 20.84], [2.79, 0.953, 11.202], [10.354, 4.892, 11.609], [8.341, 8.493, 13.882], [4.193, 3.254, 11.604], [3.75, 2.097, 10.61], [0.406, 5.802, 16.81], [9.247, 0.405, 9.721], [7.493, 2.953, 5.915], [4.937, 6.371, 11.72], [9.159, 8.421, 10.657], [0.564, 8.945, 9.113], [3.139, 2.147, 13.708], [9.209, 6.753, 8.282], [0.376, 6.528, 6.463], [5.028, 0.92, 8.532], [7.53, 0.378, 13.222], [9.854, 1.72, 8.946], [5.696, 10.062, 8.032], [9.309, 6.097, 6.833], [1.32, 4.409, 7.444], [4.332, 3.075, 13.216], [7.408, 9.413, 23.319], [5.677, 9.33, 14.223], [2.155, 1.677, 25.085], [5.659, 3.049, 23.609], [5.955, 6.92, 19.239], [9.372, 8.054, 17.871], [3.91, 5.632, 24.712], [2.072, 3.916, 17.599], [2.158, 3.047, 23.612], [5.97, 8.983, 19.757], [9.158, 8.299, 23.612], [5.738, 2.625, 21.413], [5.661, 4.487, 25.136], [7.358, 1.395, 20.877], [0.551, 6.521, 21.092], [7.407, 6.887, 23.128], [0.41, 5.634, 24.712], [0.405, 6.886, 23.128], [9.158, 6.928, 25.085], [7.904, 8.224, 20.339], [2.034, 9.17, 19.815], [5.66, 9.737, 25.135], [2.18, 4.086, 19.774], [4.884, 1.052, 16.439], [7.369, 4.851, 19.544], [8.96, 2.868, 21.433], [2.155, 6.927, 25.087], [4.794, 3.632, 17.145], [2.157, 8.298, 23.613], [7.41, 5.634, 24.711], [3.903, 6.886, 23.129], [5.579, 9.222, 17.643], [0.408, 0.384, 24.71], [0.408, 9.411, 23.322], [0.529, 1.323, 20.968], [5.644, 8.012, 21.546], [2.365, 0.244, 21.063], [7.608, 4.331, 17.045], [0.404, 1.635, 23.126], [5.519, 5.457, 21.511], [2.237, 2.804, 21.49], [9.25, 4.099, 19.877], [7.168, 6.375, 21.019], [9.158, 9.737, 25.135], [3.902, 1.635, 23.126], [5.74, 5.183, 18.301], [0.41, 4.163, 23.322], [2.159, 9.736, 25.136], [9.162, 5.664, 21.259], [5.656, 1.678, 25.081], [2.201, 7.956, 21.491], [4.046, 6.646, 20.936], [2.161, 4.486, 25.137], [3.909, 0.384, 24.71], [9.156, 1.678, 25.081], [3.909, 4.162, 23.322], [5.656, 6.928, 25.083], [9.159, 3.049, 23.61], [3.889, 8.396, 19.65], [7.409, 0.385, 24.708], [3.908, 9.411, 23.322], [9.173, 0.314, 21.117], [3.224, 0.124, 18.152], [5.658, 8.299, 23.611], [4.009, 1.545, 21.077], [7.404, 1.638, 23.125], [3.927, 5.22, 19.278], [9.198, 9.564, 19.417], [9.16, 4.487, 25.135], [0.13, 8.224, 20.217], [7.409, 4.164, 23.32], [0.867, 2.738, 12.51], [3.522, 2.348, 17.319], [8.061, 2.421, 18.943], [9.29, 0.6, 17.519], [7.288, 5.268, 15.73], [1.409, 2.336, 14.289], [0.523, 0.05, 19.362], [0.243, 7.553, 17.072], [3.476, 2.438, 19.281], [1.552, 8.207, 17.852], [3.938, 7.176, 13.969], [10.518, 8.233, 15.45], [10.015, 3.299, 17.256], [7.549, 2.264, 13.868], [5.913, 6.052, 16.361], [7.977, 1.958, 15.658], [0.431, 2.809, 19.699], [7.203, 4.18, 14.389], [0.444, 5.272, 19.474], [4.318, -0.43, 17.01], [5.703, 2.281, 13.524], [4.012, 8.869, 14.155], [2.756, 8.844, 10.444], [8.724, 2.095, 17.347], [3.377, 9.186, 15.662], [0.443, 1.1, 14.489], [7.367, -0.015, 19.308], [2.301, 1.966, 16.01], [2.296, 5.476, 21.239]]}, "run_times": ["melt and quench of 2 cells with the learned potential PET-MAD, 64 runs (172 atoms): 3,737 to 7,446 s each on 4 vCPUs (AMD EPYC, Intel Xeon).", "r²SCAN relaxation, 128 runs (172 atoms): 113 to 1,363 s each on 16 vCPUs (AMD EPYC, Intel Xeon).", "HSE06 single point, 4 runs (172 atoms): 660 to 1,230 s each on 16 vCPUs (AMD EPYC, Intel Xeon)."]}